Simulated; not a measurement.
{"material": "amorphous SiO₂/largely crystalline HfO₂ with an oxide layer of 75% Ta and 25% V", "family": "dipole layers between amorphous silica and largely crystalline hafnia", "design": {"dopant": "Ta", "codopant": "V", "share": 25}, "added_cations_1e14_per_cm2": {"Ta": 5.44, "V": 1.81}, "method": "Learned potentials made this structure. NEP89 quenched the two films, and PET-MAD relaxed them, and then, with every mass set to 25 u, melted the middle of the stack at 5000 K, held it at 3200 K for 4.5 ps, cooled it to 1400 K in 9 ps and then to 100 K, and relaxed it. r²SCAN at 500 eV (PAW, Γ point, dipole correction) then relaxed it for up to 12 steps, towards 0.12 eV/Å. Atoms tagged 0 stayed where the potentials put them, and those tagged 2 moved as one body. The undoped stacks' and crystalline oxides' values were calculated beforehand in the DFT code, with the same PAW files. A threshold shift is the vacuum step of a blank, which is the same stack with a layer of HfO₂, less this stack's.", "check_against_measurements": "This method missed its check: for six elements, differences between mean shifts were 0.32 V off, where 0.25 was allowed and predicting no change gives 0.44. That supports a large change's direction, and not its size. The other quantities are unchecked. No measured shift was compared for V.", "limits": "There is no silicon channel, gate metal or fixed charge, and the layer was put at the interface by hand. The potentials have no explicit long-range electrostatics. PET-MAD's energies favour large dipoles more than r²SCAN's do, so it probably exaggerates differences between layers. The slab's free faces can set its gap. The melt's height is fixed by an assumed volume for each oxide, which the added thickness mostly repeats.", "note": "This is one small glass. Its step scatters from glass to glass by 0.6 to 1.2 V, depending on the layer, so only the mean of many is a prediction. A state's shares are as the DFT code divides it among the atoms, and another division would give other shares.", "zero_of_the_shifts": "The blank only adds HfO₂ to HfO₂, which should shift nothing, yet its vacuum step lies 0.26 ± 0.05 V from that of the stack with no layer, for an unknown cause. So the zero of these shifts is unsure by about that much, and those from the blank were mostly more negative than the measured ones. This layer's mean shift is negative from the blank and positive from the stack with no layer, so the calculation doesn't show which way it moves a threshold.", "threshold_shift_of_all_cells_V": {"mean": -0.199, "standard_error": 0.051, "cells": 126, "mean_from_the_stack_with_no_layer": 0.058}, "r2SCAN": {"vacuum_step_hafnia_less_silica_eV": -0.388, "slab_gap_eV": 2.478, "highest_filled_state_shares": {"O": 0.94, "Si": 0.0, "Hf": 0.05, "Ta": 0.0, "V": 0.0}, "lowest_empty_state_shares": {"O": 0.28, "Si": 0.01, "Hf": 0.02, "Ta": 0.05, "V": 0.65}, "threshold_shift_V": -0.067, "largest_force_left_eV_per_angstrom": 0.114, "dopants": {"Ta": {"effective_coordination_number": 5.19, "oxygen_bond_angstrom": 1.943, "share_of_its_oxygens_on_Si": 0.2, "share_of_its_oxygens_on_Hf": 0.56}, "V": {"effective_coordination_number": 3.91, "oxygen_bond_angstrom": 1.703, "share_of_its_oxygens_on_Si": 0.25, "share_of_its_oxygens_on_Hf": 0.38}}, "Si_O_Si_bridges": 44, "oxygens_on_one_Si": 8, "O_O_bonds": 0}, "structure_from_the_learned_potentials": {"cell_angstrom": [10.5, 10.5, 30.0], "elements": "O O Si Si Si O O O Si O O Si O O Si O Si O Si Si O O O O O Si O Si O O O O Si O Si Si O O Si O O O O Si O O O O O O Si O O Si O O O O O O Si O Si O Si Si O O O Si Si O O O O O O O Hf O O Hf O Hf O Hf Hf O Hf O Hf Hf O O Hf O O O Hf O O O O O O Hf O O Hf O O Hf O O Hf O Hf O Hf O Hf Hf Hf O Hf O Hf O O O Hf O O O O O O O O O Hf O O Hf O O O Ta O O O O O O O Ta V Ta O O O O Ta O O V O Ta O O O Ta", "tags": "1110001110011001101110100001111000000010001001111010111100111110101110002211112111212211122112112221222112211121111121111221221112121211221111121111111111111111111111111111", "positions_angstrom": [[5.403, 9.051, 10.381], [9.363, 0.742, 10.527], [0.538, 6.399, 11.01], [5.177, 0.056, 6.852], [10.236, 8.836, 7.237], [8.065, 0.122, 8.551], [4.404, 4.538, 12.858], [2.539, 9.302, 9.868], [6.517, 0.965, 12.494], [1.141, 4.42, 7.631], [4.697, 5.555, 5.671], [1.606, 0.82, 12.165], [7.056, 4.14, 15.591], [2.021, 5.082, 5.266], [1.091, 3.98, 6.065], [1.281, 7.711, 11.626], [5.941, 9.478, 14.745], [6.965, 6.523, 6.814], [9.021, 9.972, 9.645], [4.79, 4.931, 9.433], [1.082, 6.267, 9.467], [5.476, 10.496, 8.414], [7.937, 6.808, 9.174], [4.266, 1.364, 6.452], [8.49, 2.088, 6.822], [3.159, 6.142, 5.797], [2.283, 10.496, 5.481], [5.32, 0.086, 9.974], [0.807, 4.99, 11.756], [1.446, 1.072, 10.556], [4.902, 6.496, 9.792], [9.384, 10.019, 6.441], [2.674, 8.983, 5.995], [4.204, 9.258, 6.572], [2.622, 1.268, 6.465], [8.585, 3.684, 6.478], [8.774, 4.814, 7.658], [2.877, 6.382, 7.384], [2.505, 0.434, 9.533], [6.706, 0.15, 6.245], [2.934, 7.616, 5.113], [1.292, 8.655, 6.826], [0.201, 2.356, 14.668], [8.154, 0.487, 6.972], [1.854, 2.555, 5.886], [8.335, 8.929, 10.657], [3.199, 4.621, 9.286], [8.038, 6.464, 14.737], [5.512, 4.021, 10.583], [9.471, 7.399, 7.045], [5.715, 3.867, 12.18], [7.084, 4.106, 5.887], [6.698, 7.13, 11.523], [9.416, 1.177, 12.053], [6.434, 0.799, 10.887], [7.389, 8.809, 15.055], [10.009, 3.853, 5.632], [5.543, 4.683, 8.034], [3.857, 7.742, 11.811], [9.435, 6.619, 11.246], [8.1, 7.335, 10.687], [7.034, 4.633, 12.75], [2.568, 8.677, 11.414], [2.164, 1.002, 8.024], [5.224, 7.577, 10.934], [2.068, 5.464, 8.447], [0.144, 0.379, 12.749], [3.945, 0.93, 10.13], [5.774, 2.37, 12.774], [8.352, 6.4, 7.677], [6.032, 5.204, 6.561], [10.206, 9.215, 8.818], [9.36, 3.459, 23.243], [1.855, 10.32, 22.624], [6.725, 2.128, 22.542], [3.012, 6.072, 18.032], [8.072, 0.985, 12.912], [10.349, 8.789, 20.688], [3.297, 8.72, 23.072], [7.595, 9.0, 21.503], [7.678, 4.619, 21.22], [8.483, 9.304, 19.757], [9.939, 8.804, 24.887], [5.973, 3.853, 22.048], [1.885, 1.725, 24.549], [3.066, 1.683, 22.886], [6.468, 4.839, 17.462], [4.912, 5.832, 21.751], [2.693, 4.179, 17.087], [4.114, 3.502, 23.038], [8.672, 1.541, 23.038], [0.588, 0.268, 20.895], [7.748, 0.731, 20.631], [6.796, 4.876, 23.783], [6.071, 0.013, 21.881], [4.632, 4.02, 17.809], [9.751, 7.154, 23.002], [7.198, 7.866, 24.814], [5.922, 6.74, 23.862], [2.04, 0.261, 19.353], [9.866, 10.295, 22.747], [1.49, 3.676, 22.749], [1.966, 8.771, 24.702], [4.844, 3.454, 20.356], [8.096, 7.223, 19.866], [0.612, 7.046, 24.462], [1.709, 6.935, 22.764], [2.089, 1.965, 21.066], [6.258, 7.417, 20.768], [2.376, 5.372, 20.964], [1.878, 5.151, 24.772], [3.582, 1.895, 19.583], [1.061, 5.285, 16.516], [8.271, 5.954, 17.57], [8.587, 1.986, 19.16], [4.507, 1.006, 21.014], [8.705, 5.363, 23.004], [5.729, 6.114, 19.224], [0.902, 3.728, 20.715], [4.749, 8.39, 14.784], [1.187, 7.266, 20.73], [3.009, 5.296, 23.063], [0.497, 3.508, 24.443], [1.85, 4.764, 14.033], [8.368, 8.663, 23.409], [9.881, 1.543, 24.731], [4.157, 7.32, 16.305], [10.166, 5.322, 21.279], [7.578, 9.024, 17.766], [7.365, 10.456, 23.407], [4.015, 5.167, 19.688], [9.902, 5.334, 24.784], [4.052, 0.677, 18.018], [5.382, 8.511, 22.625], [7.362, 6.885, 22.445], [2.896, 8.271, 21.127], [3.927, 6.887, 24.124], [4.293, 0.144, 23.31], [9.16, 1.745, 17.172], [5.949, 9.288, 19.773], [8.838, 5.294, 19.559], [10.021, 1.967, 21.272], [1.421, 2.618, 17.216], [0.673, 10.393, 24.337], [5.781, 10.442, 16.047], [1.951, 2.302, 12.748], [6.105, 6.777, 16.638], [7.974, 7.586, 16.443], [2.545, 10.003, 12.391], [5.834, 10.287, 13.347], [9.753, 2.754, 11.974], [1.632, 8.286, 18.771], [3.832, 5.466, 15.538], [9.885, 7.786, 16.626], [9.999, 3.56, 19.276], [5.843, 10.222, 17.938], [3.432, 4.326, 14.301], [0.51, 3.627, 13.078], [0.238, 6.287, 19.044], [2.463, 3.664, 19.166], [2.213, 8.041, 16.361], [7.534, 3.79, 18.758], [0.932, 6.921, 17.341], [9.818, 0.265, 19.213], [6.755, 1.216, 18.366], [7.887, 4.873, 14.284], [4.266, 8.773, 17.717], [2.514, 9.683, 17.843], [1.337, 10.469, 16.57], [9.508, 4.461, 14.042], [3.371, 3.022, 15.329], [0.275, 1.568, 16.319]]}, "structure_after_r2SCAN": {"cell_angstrom": [10.5, 10.5, 30.0], "elements": "O O Si Si Si O O O Si O O Si O O Si O Si O Si Si O O O O O Si O Si O O O O Si O Si Si O O Si O O O O Si O O O O O O Si O O Si O O O O O O Si O Si O Si Si O O O Si Si O O O O O O O Hf O O Hf O Hf O Hf Hf O Hf O Hf Hf O O Hf O O O Hf O O O O O O Hf O O Hf O O Hf O O Hf O Hf O Hf O Hf Hf Hf O Hf O Hf O O O Hf O O O O O O O O O Hf O O Hf O O O Ta O O O O O O O Ta V Ta O O O O Ta O O V O Ta O O O Ta", "tags": "1110001110011001101110100001111000000010001001111010111100111110101110002211112111212211122112112221222112211121111121111221221112121211221111121111111111111111111111111111", "positions_angstrom": [[5.446, 9.302, 10.562], [9.424, 0.827, 10.488], [0.564, 6.464, 11.016], [5.177, 0.056, 6.852], [10.236, 8.836, 7.237], [8.065, 0.122, 8.551], [4.536, 4.951, 13.006], [2.586, 9.407, 9.857], [6.575, 1.358, 12.434], [1.141, 4.42, 7.631], [4.697, 5.555, 5.671], [1.647, 0.905, 12.202], [7.256, 4.765, 15.795], [2.021, 5.082, 5.266], [1.091, 3.98, 6.065], [1.274, 7.821, 11.567], [5.94, 10.135, 14.844], [6.965, 6.523, 6.814], [9.059, 10.027, 9.651], [4.84, 5.174, 9.412], [1.065, 6.257, 9.465], [5.476, 10.496, 8.414], [7.968, 6.85, 9.163], [4.266, 1.364, 6.452], [8.49, 2.088, 6.822], [3.159, 6.142, 5.797], [2.283, 10.496, 5.481], [5.352, 0.277, 9.968], [0.932, 5.137, 11.859], [1.503, 1.18, 10.592], [4.94, 6.793, 9.559], [9.384, 10.019, 6.441], [2.674, 8.983, 5.995], [4.204, 9.258, 6.572], [2.622, 1.268, 6.465], [8.585, 3.684, 6.478], [8.774, 4.814, 7.658], [2.877, 6.382, 7.384], [2.531, 0.532, 9.547], [6.706, 0.15, 6.245], [2.934, 7.616, 5.113], [1.292, 8.655, 6.826], [0.144, 2.561, 14.719], [8.154, 0.487, 6.972], [1.854, 2.555, 5.886], [8.383, 8.989, 10.672], [3.259, 4.764, 9.34], [8.354, 7.011, 14.919], [5.631, 4.524, 10.689], [9.471, 7.399, 7.045], [5.88, 4.382, 12.287], [7.084, 4.106, 5.887], [6.682, 7.23, 11.422], [9.488, 1.314, 12.012], [6.416, 1.113, 10.838], [7.375, 9.394, 15.091], [10.009, 3.853, 5.632], [5.543, 4.683, 8.034], [3.862, 7.785, 11.71], [9.451, 6.654, 11.236], [8.13, 7.395, 10.669], [7.127, 5.18, 12.973], [2.581, 8.759, 11.387], [2.164, 1.002, 8.024], [5.241, 7.753, 10.833], [2.068, 5.464, 8.447], [0.168, 0.477, 12.736], [3.965, 1.1, 10.066], [6.063, 2.852, 12.712], [8.352, 6.4, 7.677], [6.032, 5.204, 6.561], [10.206, 9.215, 8.818], [9.454, 4.38, 23.429], [1.948, 11.241, 22.81], [6.815, 3.052, 22.729], [3.089, 6.911, 18.159], [8.12, 1.153, 12.819], [10.43, 9.684, 20.877], [3.391, 9.641, 23.259], [7.689, 9.909, 21.682], [7.754, 5.553, 21.408], [8.535, 10.189, 19.921], [10.033, 9.725, 25.074], [6.055, 4.774, 22.244], [1.979, 2.646, 24.735], [3.16, 2.605, 23.072], [6.6, 5.574, 17.58], [5.006, 6.744, 21.963], [2.76, 5.022, 17.219], [4.208, 4.423, 23.225], [8.765, 2.462, 23.224], [0.679, 1.148, 21.084], [7.829, 1.653, 20.829], [6.889, 5.797, 23.969], [6.174, 0.929, 22.079], [4.721, 4.945, 17.951], [9.845, 8.075, 23.188], [7.291, 8.788, 25.0], [6.016, 7.661, 24.048], [2.173, 1.098, 19.575], [9.959, 11.216, 22.934], [1.584, 4.597, 22.935], [2.06, 9.693, 24.889], [4.905, 4.35, 20.536], [8.194, 8.119, 20.049], [0.705, 7.967, 24.649], [1.802, 7.857, 22.95], [2.196, 2.883, 21.241], [6.35, 8.302, 20.952], [2.47, 6.263, 21.102], [1.971, 6.072, 24.958], [3.671, 2.734, 19.769], [1.131, 6.147, 16.682], [8.321, 6.762, 17.771], [8.685, 2.872, 19.369], [4.616, 1.901, 21.196], [8.798, 6.285, 23.19], [5.8, 7.021, 19.411], [1.002, 4.631, 20.889], [4.722, 9.092, 14.953], [1.251, 8.155, 20.932], [3.102, 6.218, 23.25], [0.591, 4.429, 24.629], [1.929, 4.784, 14.249], [8.461, 9.584, 23.595], [9.975, 2.464, 24.917], [4.209, 8.033, 16.503], [10.263, 6.229, 21.468], [7.638, 9.748, 17.831], [7.458, 11.378, 23.593], [4.112, 6.043, 19.827], [9.995, 6.255, 24.97], [4.192, 1.467, 18.225], [5.475, 9.433, 22.812], [7.455, 7.811, 22.635], [2.968, 9.196, 21.33], [4.021, 7.808, 24.31], [4.386, 1.065, 23.497], [9.27, 2.657, 17.387], [6.119, 10.148, 19.891], [8.906, 6.179, 19.752], [10.131, 2.866, 21.453], [1.524, 3.463, 17.086], [0.767, 11.314, 24.523], [5.882, 11.153, 16.12], [1.985, 2.366, 12.836], [6.177, 7.446, 16.688], [8.049, 8.313, 16.539], [2.572, 10.068, 12.384], [5.774, 10.864, 13.409], [9.875, 2.888, 11.998], [1.769, 9.089, 19.001], [3.687, 6.277, 15.544], [9.947, 8.583, 16.775], [10.087, 4.459, 19.467], [5.968, 11.005, 18.032], [3.592, 4.899, 14.475], [0.604, 3.752, 13.16], [0.294, 7.172, 19.224], [2.527, 4.489, 19.258], [2.31, 8.89, 16.578], [7.593, 4.621, 18.993], [1.009, 7.772, 17.522], [9.901, 1.134, 19.398], [6.961, 1.952, 18.462], [8.093, 5.425, 14.447], [4.412, 9.543, 17.869], [2.666, 10.47, 18.082], [1.38, 11.217, 16.904], [9.613, 4.779, 14.078], [3.866, 3.76, 15.616], [0.323, 2.254, 16.517]]}, "run_times": ["melt and quench of 2 cells with the learned potential PET-MAD, 64 runs (172 atoms): 2,149 to 5,078 s each on 4 vCPUs (AMD EPYC, Intel Xeon).", "r²SCAN relaxation, 128 runs (172 atoms): 144 to 738 s each on 16 vCPUs (AMD EPYC, Intel Xeon).", "HSE06 single point, 4 runs (172 atoms): 580 to 1,245 s each on 16 vCPUs (AMD EPYC, Intel Xeon)."]}